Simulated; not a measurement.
{"formula": "Nb6PtCu", "space_group": "Pm-3", "property": "relaxed structure and formation energy", "method": {"name": "r²SCAN", "program": "dft", "known_error": "On alloys and other crystals with few anions or none in our tests, it missed measured formation enthalpies by 0.05 eV per atom and volumes by 1.5% on average. Its competing phases and elements may have used any of our builds. Put on one zero, their energies agreed within 0.13 meV per atom in nine of ten, but about one magnetic run in fifty ended in another state."}, "notes": ["A learned potential took the relaxation's first steps, and DFT finished it. No distortion of lower symmetry was looked for, except any that an order of spins or orbitals brings, so the crystal may be unstable against one.", "The values with spin–orbit coupling rest on a further run, with no atom moved. All the others leave it out.", "The hull is built from a list of measured and predicted phases of these elements, in the same method. Most of those were relaxed by a learned potential and then loosely by DFT, which in a few left the potential's cell as it was.", "In our tests the cohesive energies of 22 transition metals missed by 0.4 eV per atom on average, and a compound carries its elements' errors in proportion.", "The states at the Fermi level are averaged over about 0.1 eV.", "The formation energy is relative to bcc Nb, fcc Pt and fcc Cu.", "Our list of phases has no other structure of this formula, so none was compared."], "structure": {"cell": {"a": 5.14}, "sites": [["Nb", "6f", 0.2492, 0, 0.5], ["Pt", "1a", 0, 0, 0], ["Cu", "1b", 0.5, 0.5, 0.5]], "relaxed_in": "r²SCAN", "before_relaxation": {"source": "a calculated one, made by putting other elements into a structure from the Materials Project or the Crystallography Open Database and relaxing it with the learned potential PET-OMat", "space_group": "Pm-3", "cell": {"a": 5.17}, "sites": [["Nb", "6f", 0.2502, 0, 0.5], ["Pt", "1a", 0, 0, 0], ["Cu", "1b", 0.5, 0.5, 0.5]]}}, "values": {"formation_energy_eV_per_atom": -0.212, "energy_above_hull_meV_per_atom": 41, "cohesive_energy_eV_per_atom": 6.23, "band_gap_eV": 0.0, "states_at_fermi_level_per_eV_per_atom": 1.19, "unenhanced_sommerfeld_coefficient_mJ_per_K2_per_mol_of_atoms": 2.8, "density_g_per_cm3": 9.98, "volume_Å3_per_atom": 16.98, "magnetic_order": "none", "formation_energy_with_spin_orbit_eV_per_atom": -0.217, "band_gap_with_spin_orbit_eV": 0.0, "states_at_fermi_level_with_spin_orbit_per_eV_per_atom": 1.18, "dimensions_of_bonding": 3, "is_polar": false, "nearest_neighbours_Å": {"Nb–Nb": 2.56, "Nb–Pt": 2.87, "Nb–Cu": 2.88}, "neighbours": {"Nb": "10 Nb (1 at 2.56, 1 at 2.58 and 8 at 3.15 Å), 2 Pt at 2.87 Å and 2 Cu at 2.88 Å", "Pt": "12 Nb at 2.87 Å [icosahedron]", "Cu": "12 Nb at 2.88 Å [icosahedron]"}, "lowest_mixture_of_other_formulas": [{"formula": "Nb7Pt", "space_group": "F4_132", "share_of_atoms": 0.438, "formation_energy_eV_per_atom": -0.252, "structure_is_from": "our own calculations"}, {"formula": "Nb13Pt3", "space_group": "Fm-3", "share_of_atoms": 0.375, "formation_energy_eV_per_atom": -0.37, "structure_is_from": "our own calculations"}, {"formula": "NbCu2", "space_group": "P6/mmm", "share_of_atoms": 0.188, "formation_energy_eV_per_atom": -0.02, "structure_is_by_analogy": true}], "energy_above_that_mixture_meV_per_atom": 41}, "notes_on_the_results": {"notes": ["The relaxed crystal is itself among the listed phases, one built by analogy with a form of Nb₆PtAu.", "No lower state came from starting with parallel or opposed spins."]}, "run_times": {"relaxation_and_ground_state": ["r²SCAN single point, 13 runs: from 5 s to 30 s (both of those: 8 atoms, 250 k-points, spin-polarised, light settings) on 4 vCPUs, summing to 3.1 min.", "r²SCAN single point, 4 runs (16 atoms, spin-polarised, light settings): from 9 s (128 k-points) to 19 s (5×5×5 k-mesh) on 16 vCPUs, summing to 52 s.", "r²SCAN relaxation (8 atoms, 250 k-points, 5 steps): 7 s on 4 vCPUs (AMD EPYC 9R45).", "r²SCAN single point with band energies (8 atoms, 432 k-points, bands at 100 k-points): 8 s on 4 vCPUs (Intel Xeon 6975P-C).", "r²SCAN single point with density of states (8 atoms, 128 k-points, 1,024-point k-mesh for the density of states): 7 s on 4 vCPUs (Intel Xeon 6975P-C).", "r²SCAN+SOC single point with density of states (8 atoms, 128 k-points, 1,024-point k-mesh for the density of states): 16 s on 4 vCPUs (Intel Xeon 6975P-C).", "Together these used 29 vCPU-minutes."]}}